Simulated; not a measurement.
{"formula": "Tl3VSe4", "space_group": "I-43m", "property": "point defect", "of": {"defect": "As on Se's site"}, "method": {"name": "r²SCAN+rVV10 supercell at one k-point, searched from several starting structures in PBEsol, corrected for its size, and set against HSE06's band edges", "program": "VASP 6.6.1, with our DFT code for the band edges and the permittivity, and pydefect 0.10.1 for the correction", "known_error": "Twenty-four acceptors' levels were 0.26 eV from measured ones on average, and mostly too deep; formation energies were 0.5 eV off for Schottky and Frenkel pairs, nearly all in halides, and a like calculation of neutral oxygen vacancies was 0.8 eV off."}, "notes": ["Charges from +3 to −1 were calculated, in a supercell of 48 atoms whose images lie 10.9 Å apart. There, at one mean-value k-point, away from Γ, VASP relaxed 18 defect structures with PBEsol, and then, with r²SCAN+rVV10, the best at each charge that the defect held. A relaxation stops, often at its first step in the second functional, once it is predicted to gain under 4 meV more in the first or 8 meV in the second, and that gain is counted. One that runs out of steps may have up to 50 meV left. The size correction (after Kumagai and Oba) uses a static permittivity of 21.", "Only the nearest neighbours are listed, so longer bonds may be left out.", "The remaining notes are on the crystal's structure and ground state.", "The gap in r²SCAN+rVV10 is typically 20 to 30% too narrow, by our tests."], "caution": "Some of these results are doubtful; see the notes after them.", "structure": {"cell": {"a": 7.729}, "sites": [["Tl", "6b", 0, 0.5, 0.5], ["V", "2a", 0, 0, 0], ["Se", "8c", 0.1703, 0.1703, 0.1703]], "relaxed_in": "r²SCAN+rVV10", "starting_structure": "a calculated one from the Materials Project"}, "values": {"stable_charges": null, "transition_levels": null, "formation_energy_with_fermi_level_at_valence_band_top_eV": null, "formation_energy_with_fermi_level_in_mid_gap_eV": null}, "ground_state": {"method": "r²SCAN+rVV10", "program": "our DFT code", "energy_above_hull_meV_per_atom": 0, "magnetic_order": "none"}, "notes_on_the_results": {"notes": ["The band edges are HSE06's, by our DFT code, 2.3 eV apart. Aligned by the mean electrostatic potential, HSE06's valence-band top lies 0.17 eV below r²SCAN+rVV10's, and its conduction-band bottom 0.37 eV above r²SCAN+rVV10's, whose gap is 1.76 eV with the supercell's settings. These values leave out spin–orbit coupling, which narrows the ground state's gap by 0.02 eV. Unless it is said below, a deep level stays put while those edges move, so its depth changes by that edge's shift.", "The defect's levels aren't settled, since at a charge of +3 the whole cell rearranged. Started from the same rearrangement, the perfect supercell gains nothing that matters in PBEsol, so the rearrangement is the defect's own, and reaches too far for this cell.", "The study goes on without counting those runs of the defect, so none of the numbers below is settled. As the Fermi level rises through the gap, the defect's charge goes from +3 to +2, then 0, then −1. (+3/+2) lies 0.53 eV above the valence-band top and 1.78 eV below the conduction-band bottom. (+2/0) lies 0.53 eV above the valence-band top and 1.77 eV below the conduction-band bottom. It takes more than one electron at once, but there the charge +1 lies 0.00 eV higher, so near that a negative U isn't shown. (0/−1) lies 0.74 eV above the valence-band top and 1.56 eV below the conduction-band bottom. A missing state could only deepen the acceptor level.", "At a charge of −1, it has 1 V at 2.29 Å, where Se had 1 V at 2.28 Å. At a charge of 0, with one unpaired electron and 40% of the atoms' spin on one As, it has 1 V at 2.35 Å, where Se had 1 V at 2.28 Å. At a charge of +2, with one unpaired electron, it has 1 Se at 2.41 Å and 1 V at 2.53 Å, where Se had 1 V at 2.28 Å, and lies 1.7 Å off the site, and one Se atom has moved 0.7 Å towards the defect's site. At a charge of +3, it has 1 Se at 2.40 Å, 1 V at 2.61 Å and 1 Tl at 2.78 Å, where Se had 1 V at 2.28 Å, and lies 1.8 Å off the site, and 2 Tl atoms have moved 0.6 to 0.8 Å off their sites.", "Formation energy, not settled: 1.12 eV with the Fermi level in mid-gap (−0.06 eV at the valence-band top and −0.03 eV at the conduction-band bottom), under the conditions of growth that favour the defect most, with chemical potentials, counted from the elements at 0 K, of 0.00 eV for As and −0.59 eV for Se, in equilibrium with elemental As, solid Tl₂Se (structure by analogy) and solid V₃Se₄ from the Materials Project. Where the energy is below zero, the defect would form until it had moved the Fermi level.", "At a charge of 0 the defect can capture an electron from the conduction-band bottom, which frees 1.56 eV. Its luminescence isn't settled, since its levels aren't, so these numbers are only for information. The atoms then move, by 11.9 amu^½ Å in mass-weighted distance, and give 0.31 eV to phonons, so the emission peaks at 1.25 eV. Of that relaxation, 0.11 eV is the correction for the cell's size, mostly for the ions' polarisation beyond it. The motion and its forces are only those within the cell. By the forces that set off that motion, the phonons' mean energy is 20 meV, and so the Huang–Rhys factor is 15. That makes the band 0.19 eV wide at half its height in the cold, and 0.31 eV at 300 K. The two states' parabolas cross 1.3 eV up, which is the classical barrier to capture without light. Any error in HSE06's gap passes into these energies.", "At a charge of +3 at least one starting structure didn't settle, or rearranged the whole cell, and is left out.", "These further numbers aren't settled. Another state at a charge of +3 isn't counted, since the whole cell rearranged. If it is counted, then by r²SCAN+rVV10's own states, at +3, +2, +1, 0 and −1, (+3/−1) lies 0.81 eV above the valence-band top."]}, "run_times": {"this_property": ["Our DFT code, r²SCAN single point, 2 runs (8 atoms): 6 s (4×4×4 k-mesh) and 10 s (6×6×6 k-mesh) on 4 vCPUs (AMD EPYC).", "Our DFT code, r²SCAN single point with band energies, 2 runs (8 atoms, 4×4×4 k-mesh): 10 s (bands at 19 k-points) and 11 s (bands at 7 k-points) on 4 vCPUs (AMD EPYC).", "Our DFT code, HSE06 single point (8 atoms, 4×4×4 k-mesh): 25 s on 16 vCPUs (Intel Xeon).", "Our DFT code, r²SCAN single point with band energies (8 atoms, 5×5×5 k-mesh, bands at 4 k-points): 14 s on 4 vCPUs (Intel Xeon).", "Our DFT code, r²SCAN DFPT Γ-point phonons, permittivity and Born charges with their ground state (8 atoms, 4×4×4 k-mesh, further k-points of its own for the field's response): 1.7 min on 4 vCPUs (Intel Xeon).", "pydefect, finite-size charge corrections, 23 runs: 1 to 2 s each on 4 vCPUs (AMD EPYC), summing to 35 s.", "Its runs, timed or not, include those on the perfect crystal, and any on an element, but not those behind its hull of competing phases."]}}